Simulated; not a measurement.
{"formula": "InHCl", "space_group": "I4/mmm", "property": "Bader charges", "method": {"name": "r²SCAN+rVV10, with Bader's analysis of the density", "program": "our DFT code", "known_error": "In our tests on over 100 crystals, our DFT code's and VASP's mean charges of an element differed by 0.01 e in the median, and by about 0.3 e at most, in perchlorates, where our DFT code's match a calculation with all the electrons."}, "notes": ["A Bader charge is not an oxidation state: in a salt it's usually smaller, and in an alloy it also counts how the atoms share the space.", "Our own script averages the atoms' charges, and gives any maximum of the density on a bond between two like atoms of a non-metal or metalloid to those atoms.", "The remaining notes are on the crystal's structure and ground state.", "The gap in r²SCAN+rVV10 is typically 20 to 30% too narrow, by our tests."], "values": {"mean_charges_e": {"In": 0.76, "H": -0.02, "Cl": -0.74}, "mean_basin_volumes_Å3": {"In": 34.2, "H": 9.8, "Cl": 28.5}}, "structure": {"cell": {"a": 4.221, "c": 16.441}, "sites": [["In", "4e", 0, 0, 0.139], ["H", "4e", 0, 0, 0.4773], ["Cl", "4e", 0, 0, 0.3099]], "relaxed_in": "r²SCAN+rVV10", "starting_structure": "a calculated one from the Alexandria database"}, "ground_state": {"method": "r²SCAN+rVV10", "program": "our DFT code", "energy_above_hull_meV_per_atom": 36, "magnetic_order": "none"}, "notes_on_the_results": {"notes": ["The remaining notes are on the crystal's structure and ground state.", "The crystal's relaxation began in space group P-1 with 6 atoms in the primitive cell, and ended within 0.03 Å of the higher symmetry of space group I4/mmm."]}, "run_times": {"this_property": ["Our DFT code, r²SCAN+rVV10 single point with Bader charges (6 atoms, 280 k-points): 8 s on 16 vCPUs (Intel Xeon)."]}}